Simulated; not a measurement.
{"series": "Responses to fields and strains: ZrO2 with 2n Gd on cation sites, n Ti on cation sites and n anion vacancies, in a cell of 32 formula units, stress-free", "what_changes": "the number n", "about": "These values are gathered from the members' own records, and the series may have further members that aren't given here. A pair of members is compared in the methods that have both. The methods disagree on it if two put it in opposite orders, each by more than any stated margin, and it's otherwise too close to tell if one is within that margin. Signs are counted likewise. A percentage is null where the mean size is within the margin. Agreement between methods doesn't show that they're right.", "quantities": [{"quantity": "the polar phase's mean static permittivity", "methods_and_checks": ["DFT, for one domain at 0 K, from structures that the learned potential PET-MAD proposed. Each functional has its own relaxations. Against measurements, the static permittivity of stress-free cells in r²SCAN+rVV10 had errors of −31 to +145% (8 values) in HfO2 and its alloys and −11 to +27% (6 values) in ZrO2 and its alloys."], "members": [{"member": "n = 0 (Zr32O64)", "r²SCAN+rVV10": 25.0, "r²SCAN": 25.8, "PBEsol": 26.4, "LDA": 24.5, "HSE06": 24.8}, {"member": "n = 1 (Zr29Gd2TiO63)", "r²SCAN+rVV10": 27.5, "r²SCAN": 29.4, "PBEsol": 28.8, "LDA": 26.8, "HSE06": 27.2}, {"member": "n = 2 (Zr26Gd4Ti2O62)", "note": "In every method the polar cell lies 26 to 27% of the way from the pure phase to the antipolar phase, so its piezoelectric constants can be far from an undistorted one's.", "r²SCAN+rVV10": 27.0, "r²SCAN": 27.8, "PBEsol": 28.5, "LDA": 27.4, "HSE06": 26.8}], "agreement": {"margin": 0.3, "all methods": {"on_each_member's_sign": {"agree": 3, "disagree": 0}, "on_each_pair's_order": {"agree": 2, "disagree": 1}}, "r²SCAN against r²SCAN+rVV10": {"on_each_member's_sign": {"agree": 3, "disagree": 0}, "on_each_pair's_order": {"agree": 3, "disagree": 0}, "mean_difference": 1.17, "mean_absolute_difference_as_percent_of_the_mean_size": 4.4, "mean_absolute_difference_in_changes_between_members_as_percent_of_their_mean_size": 44.0}, "PBEsol against r²SCAN+rVV10": {"on_each_member's_sign": {"agree": 3, "disagree": 0}, "on_each_pair's_order": {"agree": 2, "disagree": 0, "too_close_to_tell": 1}, "mean_difference": 1.4, "mean_absolute_difference_as_percent_of_the_mean_size": 5.3, "mean_absolute_difference_in_changes_between_members_as_percent_of_their_mean_size": 8.0}, "LDA against r²SCAN+rVV10": {"on_each_member's_sign": {"agree": 3, "disagree": 0}, "on_each_pair's_order": {"agree": 2, "disagree": 1}, "mean_difference": -0.267, "mean_absolute_difference_as_percent_of_the_mean_size": 2.0, "mean_absolute_difference_in_changes_between_members_as_percent_of_their_mean_size": 44.0}, "HSE06 against r²SCAN+rVV10": {"on_each_member's_sign": {"agree": 3, "disagree": 0}, "on_each_pair's_order": {"agree": 3, "disagree": 0}, "mean_difference": -0.233, "mean_absolute_difference_as_percent_of_the_mean_size": 0.9, "mean_absolute_difference_in_changes_between_members_as_percent_of_their_mean_size": 4.0}}}, {"quantity": "the polar phase's e33, in C/m²", "methods_and_checks": ["DFT, for one domain at 0 K, from structures that the learned potential PET-MAD proposed. Each functional has its own relaxations. Signs are for an axis along the polarisation, as counted from the fluorite structure. This quantity wasn't checked against measurements in HfO2 or ZrO2."], "members": [{"member": "n = 0 (Zr32O64)", "r²SCAN+rVV10": -1.66, "r²SCAN": -1.48, "PBEsol": -1.56, "LDA": -1.78, "HSE06": -1.41}, {"member": "n = 1 (Zr29Gd2TiO63)", "r²SCAN+rVV10": -1.45, "r²SCAN": -1.83, "PBEsol": -1.37, "LDA": -1.46}, {"member": "n = 2 (Zr26Gd4Ti2O62)", "note": "In every method the polar cell lies 26 to 27% of the way from the pure phase to the antipolar phase, so its piezoelectric constants can be far from an undistorted one's.", "r²SCAN": -0.57, "PBEsol": -0.61, "LDA": -0.65, "HSE06": -0.54}]}, {"quantity": "the polar phase's d33 with its plane clamped, in pm/V", "methods_and_checks": ["DFT, for one domain at 0 K, from structures that the learned potential PET-MAD proposed. Each functional has its own relaxations. Signs are for an axis along the polarisation, as counted from the fluorite structure. This quantity wasn't checked against measurements in HfO2 or ZrO2."], "members": [{"member": "n = 0 (Zr32O64)", "r²SCAN+rVV10": -4.43, "r²SCAN": -3.9, "PBEsol": -4.29, "LDA": -4.76, "HSE06": -3.56}, {"member": "n = 1 (Zr29Gd2TiO63)", "note": "Its own record lists a doubt. The polar phase's softest strain has a modulus of 71 GPa in r²SCAN+rVV10, 52 GPa in r²SCAN, 67 GPa in PBEsol, 74 GPa in LDA and 41 GPa in HSE06, so the constants d that involve it are uncertain.", "r²SCAN+rVV10": -3.91, "r²SCAN": -5.36, "PBEsol": -3.81, "LDA": -3.87, "HSE06": -5.56}, {"member": "n = 2 (Zr26Gd4Ti2O62)", "note": "In every method the polar cell lies 26 to 27% of the way from the pure phase to the antipolar phase, so its piezoelectric constants can be far from an undistorted one's.", "r²SCAN": -1.54, "PBEsol": -1.7, "LDA": -1.74, "HSE06": -1.41}]}, {"quantity": "the tetragonal phase's mean static permittivity", "methods_and_checks": ["DFT, for one domain at 0 K, from structures that the learned potential PET-MAD proposed. Each functional has its own relaxations. Against measurements, the static permittivity of stress-free cells in r²SCAN+rVV10 had errors of −31 to +145% (8 values) in HfO2 and its alloys and −11 to +27% (6 values) in ZrO2 and its alloys."], "members": [{"member": "n = 0 (Zr32O64)", "r²SCAN+rVV10": 48.7, "r²SCAN": 56.8, "PBEsol": 51.5, "LDA": 40.2, "HSE06": 52.3}, {"member": "n = 1 (Zr29Gd2TiO63)", "r²SCAN+rVV10": 37.9, "r²SCAN": 41.2, "PBEsol": 40.6, "LDA": 35.7, "HSE06": 39.4}, {"member": "n = 2 (Zr26Gd4Ti2O62)", "note": "In r²SCAN+rVV10, r²SCAN, PBEsol and HSE06 the tetragonal cell has distorted with the cell's own period, and only 36 to 72% of the Hf and Zr that could have eight bonds keep them. That can halve its permittivity. In r²SCAN+rVV10 the tetragonal cell would deform if it were wholly free, so its permittivity is only that of a held cell. The other methods weren't tested for that.", "PBEsol": 35.8, "LDA": 32.4, "HSE06": 32.0}]}, {"quantity": "the monoclinic phase's mean static permittivity", "methods_and_checks": ["DFT, for one domain at 0 K, from structures that the learned potential PET-MAD proposed. Each functional has its own relaxations. Against measurements, the static permittivity of stress-free cells in r²SCAN+rVV10 had errors of −31 to +145% (8 values) in HfO2 and its alloys and −11 to +27% (6 values) in ZrO2 and its alloys."], "members": [{"member": "n = 0 (Zr32O64)", "r²SCAN+rVV10": 19.8, "r²SCAN": 20.1, "PBEsol": 20.6, "LDA": 19.5, "HSE06": 19.2}, {"member": "n = 1 (Zr29Gd2TiO63)", "r²SCAN+rVV10": 19.9, "r²SCAN": 20.3, "PBEsol": 20.8, "LDA": 19.6, "HSE06": 19.6}, {"member": "n = 2 (Zr26Gd4Ti2O62)", "r²SCAN+rVV10": 21.3, "r²SCAN": 22.8, "PBEsol": 21.9, "LDA": 20.2, "HSE06": 20.4}], "agreement": {"margin": 0.2, "all methods": {"on_each_member's_sign": {"agree": 3, "disagree": 0}, "on_each_pair's_order": {"agree": 2, "disagree": 0, "too_close_to_tell": 1}}, "r²SCAN against r²SCAN+rVV10": {"on_each_member's_sign": {"agree": 3, "disagree": 0}, "on_each_pair's_order": {"agree": 2, "disagree": 0, "too_close_to_tell": 1}, "mean_difference": 0.733, "mean_absolute_difference_as_percent_of_the_mean_size": 3.6, "mean_absolute_difference_in_changes_between_members_as_percent_of_their_mean_size": 80.0}, "PBEsol against r²SCAN+rVV10": {"on_each_member's_sign": {"agree": 3, "disagree": 0}, "on_each_pair's_order": {"agree": 2, "disagree": 0, "too_close_to_tell": 1}, "mean_difference": 0.767, "mean_absolute_difference_as_percent_of_the_mean_size": 3.8, "mean_absolute_difference_in_changes_between_members_as_percent_of_their_mean_size": 20.0}, "LDA against r²SCAN+rVV10": {"on_each_member's_sign": {"agree": 3, "disagree": 0}, "on_each_pair's_order": {"agree": 2, "disagree": 0, "too_close_to_tell": 1}, "mean_difference": -0.567, "mean_absolute_difference_as_percent_of_the_mean_size": 2.8, "mean_absolute_difference_in_changes_between_members_as_percent_of_their_mean_size": 53.3}, "HSE06 against r²SCAN+rVV10": {"on_each_member's_sign": {"agree": 3, "disagree": 0}, "on_each_pair's_order": {"agree": 2, "disagree": 0, "too_close_to_tell": 1}, "mean_difference": -0.6, "mean_absolute_difference_as_percent_of_the_mean_size": 3.0, "mean_absolute_difference_in_changes_between_members_as_percent_of_their_mean_size": 40.0}}}]}